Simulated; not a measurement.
{"formula": "Y2Sc", "space_group": "P-62m", "property": "relaxed structure and formation energy", "method": {"name": "r²SCAN", "program": "dft", "known_error": "On alloys and other crystals with few anions or none in our tests, it missed measured formation enthalpies by 0.05 eV per atom and volumes by 1.5% on average. Its competing phases and elements may have used any of our builds. Put on one zero, their energies agreed within 0.13 meV per atom in nine of ten, but about one magnetic run in fifty ended in another state."}, "notes": ["A learned potential took the relaxation's first steps, and DFT finished it. No distortion of lower symmetry was looked for, except any that an order of spins or orbitals brings, so the crystal may be unstable against one.", "The hull is built from a list of measured and predicted phases of these elements, in the same method. Most of those were relaxed by a learned potential and then loosely by DFT, which in a few left the potential's cell as it was.", "In our tests the cohesive energies of 22 transition metals missed by 0.4 eV per atom on average, and a compound carries its elements' errors in proportion.", "The states at the Fermi level are averaged over about 0.1 eV.", "A label such as Y1 counts that element's sites, in the structure's order.", "The formation energy is relative to hcp Y (ferromagnetic in r²SCAN, unlike the real metal; the moments lower that metal by about 40 meV per Y atom) and hcp Sc (ferromagnetic in r²SCAN, unlike the real metal; the moments lower that metal by about 40 meV per Sc atom).", "r²SCAN can give a metal moments that are too large, or that the real one lacks, and can choose the wrong order."], "caution": "Some of these results are doubtful; see the notes after them.", "structure": {"cell": {"a": 9.541, "c": 3.503}, "sites": [["Y", "3f", 0.3677, 0, 0], ["Y", "3g", 0.7023, 0, 0.5], ["Sc", "1a", 0, 0, 0], ["Sc", "2d", "1/3", "2/3", 0.5]], "relaxed_in": "r²SCAN", "before_relaxation": {"source": "a calculated one from the Alexandria database", "space_group": "P-62m", "cell": {"a": 9.443, "c": 3.492}, "sites": [["Y", "3f", 0.3653, 0, 0], ["Y", "3g", 0.6984, 0, 0.5], ["Sc", "1a", 0, 0, 0], ["Sc", "2d", "1/3", "2/3", 0.5]]}}, "values": {"formation_energy_eV_per_atom": 0.043, "energy_above_hull_meV_per_atom": 43, "cohesive_energy_eV_per_atom": 4.05, "band_gap_eV": 0.0, "states_at_fermi_level_per_eV_per_atom": 0.8, "unenhanced_sommerfeld_coefficient_mJ_per_K2_per_mol_of_atoms": 1.89, "density_g_per_cm3": 4.02, "volume_Å3_per_atom": 30.69, "magnetic_order": "antiferromagnetic", "kind_of_order_is_decided_in_this_method": true, "net_moment_μB_per_formula_unit": 0.0, "dimensions_of_bonding": 3, "is_polar": false, "nearest_neighbours_Å": {"Y–Sc": 3.34}, "neighbours": {"Y1": "5 Sc (4 at 3.50 and 1 at 3.51 Å) and 8 Y (2 at 3.50, 2 at 3.64 and 4 at 3.67 Å)", "Y2": "4 Sc (2 at 3.34 and 2 at 3.36 Å) and 8 Y (2 at 3.50, 2 at 3.64 and 4 at 3.67 Å) [anticuboctahedron]", "Sc1": "9 Y (6 at 3.34 and 3 at 3.51 Å) and 2 Sc at 3.50 Å", "Sc2": "9 Y (3 at 3.36 and 6 at 3.50 Å) and 2 Sc at 3.50 Å"}, "lowest_mixture_of_other_formulas": [{"formula": "Y", "share_of_atoms": 0.667}, {"formula": "Sc", "share_of_atoms": 0.333}], "energy_above_that_mixture_meV_per_atom": 43}, "notes_on_the_results": {"notes": ["Another structure of this formula, one from Alexandria in space group C2/m, lies 11 meV per atom below the crystal. That structure has a formation energy of 0.032 eV per atom and 30.6 Å³ per atom, and is listed with 6 atoms in its primitive cell. On its own mesh of k-points, that structure's gap is zero in r²SCAN.", "In its magnetic order, a distortion strains the crystal by up to 0.2% and shifts atoms by up to 0.02 Å, which is averaged out in the structure that is given."]}, "run_times": {"relaxation_and_ground_state": ["The learned potential PET-MAD, first guess at the structure, which DFT may not use (9 atoms): 12 s on 4 vCPUs (Intel Xeon).", "r²SCAN single point, 12 runs (9 atoms): from 19 s (176 k-points, light settings) to 2.3 min (378 k-points, spin-polarised) on 4 vCPUs (Intel Xeon), summing to 12 min.", "r²SCAN single point, 8 runs (spin-polarised): from 34 s (18 atoms, 96 k-points, light settings) to 4.2 min (36 atoms, 168 k-points) on 16 vCPUs (Intel Xeon), summing to 13 min.", "r²SCAN relaxation, 2 runs (spin-polarised, 4 steps): 25 s (9 atoms, 176 k-points) and 4.5 min (36 atoms, 36 k-points) on 16 vCPUs (Intel Xeon).", "r²SCAN single point with band energies (36 atoms, 168 k-points, bands at 80 k-points, spin-polarised): 11 min on 16 vCPUs (Intel Xeon).", "Together these used 8.7 vCPU-hours."]}}